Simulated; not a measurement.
{"step": "CH3C(CH)CH3* → CH3C(CH)CH2* + H*", "face": "hexagonal MoSi₂(10-11)", "about": "Part of a network of reactions for the thermal atomic layer deposition of MoSi2 on itself. The slab was cut from the crystal at rev-vdW-DF2's lattice (a = 4.612, c = 6.600 Å), and is 6.8 Å thick, with its lowest 45% of atoms held and Si outermost. In rev-vdW-DF2 it had the lowest surface energy, by only 0.7%, of 24 endings of 6 low-index faces that aren't polar, each in its smallest cell, at chemical potentials midway between those of the film's equilibria with its two neighbouring solids. In rev-vdW-DF2's tests of this slab with Cl, CO and an adatom, a finer k-mesh than the energies' moved an energy of adsorption by up to 0.02 eV (1.5%), a wider cell (where the site was the same) by 0.02 eV (1.3%), and more held layers by 0.03 eV (2.0%), where the percentages are of those energies' mean size. The solid MoSi2 of a cycle's reactions is the usual form, against which this one's static energy is +0.028 eV an atom in rev-vdW-DF2. The film is taken to be this form of the crystal, though it may grow in another, or be amorphous.", "method": "Plane-wave PAW DFT in our DFT code. rev-vdW-DF2 made the structures and vibrations, from starts that learned potentials proposed, and r²SCAN+rVV10, optB88-vdW and RPBE are single points on those structures. optB88-vdW is close kin to rev-vdW-DF2, so their agreement shows little, and RPBE has no dispersion, so it binds large fragments too weakly. A star marks what is adsorbed. Each fragment is alone in its cell on a clean face, where a film that grows is crowded and rough. Energies are electronic, with no zero-point energy unless they say so. The slab is Mo18Si42, with its lowest 27 atoms held, in a cell of 1.07 nm² by 25 Å, with a dipole correction. Its k-mesh is 2×2 shifted for structures and 3×3 for energies, which are extrapolated from a Gaussian smearing of 0.2 eV. Each energy had a search for lower electronic states. rev-vdW-DF2's also tested for a magnet, and the other methods have spin only where it found one. Wavenumbers are with the slab held still, so by the reduced mass the stretch of a bond to one of its atoms is too low, by up to about half where that atom is much the lighter. Reactants and products are each at their lowest found, and apart, from runs that aren't among those timed here. Atoms count as bonded within 1.22 times the sum of their covalent radii plus 0.1 Å, and hollows of different stacking aren't told apart.", "search": "The learned potential PET-MAD began 18 scans and 40 guesses with the bonds half made, and refined the lowest, which it also tried at 24 other places. Another learned potential climbed from 32 copies of the lowest tops. DFT tried 4 of the lowest paths, and a lower one may exist. Moves between sites and conformers are taken to be faster than the step. One calculator jumped between all these structures, which is the likely cause of any warning on its trajectory's energy.", "known_errors": ["Against 15 barriers of small molecules on Ru, Rh, Ir and NiAl, derived from measurements (three are those of functionals that match molecular beams, one of them RPBE), the mean absolute error was 0.41 eV (46% of the mean size) in rev-vdW-DF2, 0.50 (55%) in r²SCAN+rVV10, 0.35 (39%) in optB88-vdW and 0.16 (18%) in RPBE. On average rev-vdW-DF2 put the 7 from the gas 0.56 eV (77%) too low, the 5 splittings on the surface 0.29 eV (31%) too low and the 3 recombinations 0.28 eV (22%) too high. In rev-vdW-DF2, 29 differences between them of over 0.2 eV (0.87 on average) were 58% off, and 86% had the right sign. So rev-vdW-DF2 missed our pass mark (0.2 eV and 25%, with differences under 50% off and 85% right in sign). RPBE met it. Trends between faces are barely tested. No measured case had a halogen, a precursor or a large ligand, or was on Mo or a silicide.", "A random 162 steps were searched again on PET-MAD alone, about three times as hard and from another seed. In rev-vdW-DF2 its top was over 0.1 eV lower (about 14% of a typical barrier) in 24, and that much higher in 11. Only 10 of the lower ones were converged saddles that lead to the products, and those were at most 0.5 eV lower.", "As a test of the program alone, VASP made r²SCAN+rVV10 single points on the same structures for 1099 steps of smaller fragments without spin. Its barriers differed from our DFT code's by a mean 0.004 eV (0.6% of their mean size), and by at most 0.03."], "outcome": "The top is a saddle that was converged on DFT's forces, with a negative curvature along its mode. DFT relaxations from its two sides gave the structures before and after it. Those could stop at 0.05 eV/Å, so either may be a shelf and no true minimum.", "top_above_the_reactants_eV": {"rev-vdW-DF2": 1.11, "r²SCAN+rVV10": 1.19, "optB88-vdW": 1.1, "RPBE": 1.11, "range": "0.09 eV, 8% of their mean size (0.09 eV without RPBE)"}, "reaction_energy_eV": {"rev-vdW-DF2": -0.33, "r²SCAN+rVV10": -0.47, "optB88-vdW": -0.34, "RPBE": -0.18, "range": "0.29 eV, 88% of their mean size (0.14 eV without RPBE)", "signs": "agree"}, "rates": {"about": "By transition-state theory, at kT/h over the highest in free energy of the top and the two sides, with no tunnelling, diffusion or count of equivalent paths. Where two fragments meet, a constant is per site, and is to be multiplied by both coverages. The adsorbate's atoms vibrate harmonically on a rigid slab, with imaginary modes and those under 50 cm⁻¹ raised to that, which understates the entropy of what is loosely bound.", "°C": [200, 300, 400], "forward": {"rev-vdW-DF2_zero_point_change_to_the_top_eV": -0.19, "rev-vdW-DF2_prefactor_over_the_top_at_300_°C_per_s": "6.3e+12", "log10_rate_constant_per_s": {"rev-vdW-DF2": [3.0, 4.7, 6.0], "r²SCAN+rVV10": [2.1, 4.0, 5.4], "optB88-vdW": [3.1, 4.8, 6.1], "RPBE": [2.9, 4.7, 5.9], "range": [1.0, 0.8, 0.7], "range_without_RPBE": [1.0, 0.8, 0.7]}}, "backward": {"rev-vdW-DF2_zero_point_change_to_the_top_eV": -0.08, "rev-vdW-DF2_prefactor_over_the_top_at_300_°C_per_s": "3.3e+13", "log10_rate_constant_per_s": {"rev-vdW-DF2": [-1.1, 1.6, 3.4], "r²SCAN+rVV10": [-3.4, -0.4, 1.8], "optB88-vdW": [-1.0, 1.6, 3.4], "RPBE": [0.4, 2.8, 4.4], "range": [3.8, 3.2, 2.6], "range_without_RPBE": [2.4, 2.0, 1.6]}}}, "in_rev-vdW-DF2": {"apart": {"CH3C(CH)CH3*": "C to 1 Mo and 1 Si", "CH3C(CH)CH2*": "C to 1 Mo and 1 Si; C to 1 Si", "H*": "H to 1 Mo and 1 Si"}, "along_the_path": {"before": {"eV_against_the_top_on_the_structures_mesh": -0.92, "parting_C8–H10_Å": 1.11, "bonded": "C to 1 Mo and 1 Si; H to 1 Mo"}, "top": {"eV_against_the_top_on_the_structures_mesh": 0.0, "parting_C8–H10_Å": 1.73, "bonded": "C to 1 Mo and 1 Si; H to 1 Si"}, "after": {"eV_against_the_top_on_the_structures_mesh": -0.1, "parting_C8–H10_Å": 2.33, "bonded": "C to 1 Mo and 1 Si; H to 1 Si"}}, "at_the_top": {"bonds_to_the_slab_Å": {"C1–Si(s)": [1.86], "C1–Mo(s)": [2.48], "H10–Si(s)": [1.59]}, "own_bonds_Å": {"C1–C3": 1.43, "C3–C4": 1.51, "C3–C8": 1.39}, "bader_charge_e": -1.26, "bader_charges_e": {"C1": -0.93, "C3": 0.03, "C4": 0.02, "C8": -0.08}, "work_function_eV": {"clean": 5.07, "with_it": 4.55}, "d_band_centre_of_the_bonded_atoms_when_clean_eV": -0.1, "largest_move_of_a_slab_atom_Å": 0.45, "wavenumbers_cm-1": "513i 87 98 118 181 219 270 288 462 493 585 664 682 738 866 956 984 993 1016 1124 1253 1313 1345 1395 1418 1426 1536 2879 2904 2973 3024 3027 3114", "structure_Å": "C1 0.00 0.00 0.96; H2 0.03 1.09 1.13; C3 0.71 -0.73 1.97; C4 1.93 -0.11 2.60; H5 2.82 -0.27 1.96; H6 2.15 -0.54 3.58; H7 1.82 0.98 2.70; C8 0.33 -2.00 2.36; H9 0.89 -2.54 3.12; H10 0.72 -2.86 0.91; H11 -0.69 -2.36 2.17; Mo(s) 0.94 0.86 -1.16; Si(s) -1.53 -0.62 0.10; Si(s) 0.18 -3.28 -0.53"}}, "run_times": ["a search for a fragment's poses with the learned potential PET-MAD (71 atoms): 483 s on 16 vCPUs (AMD EPYC).", "a search for a step's saddles with the learned potential PET-MAD (71 atoms): 1,403 s on 16 vCPUs (Intel Xeon).", "rev-vdW-DF2 search for a saddle and its ends in our DFT code, with the learned potential PET-MAD choosing the steps, 2 runs (71 atoms): 360 to 1,055 s each on 16 vCPUs (AMD EPYC, Intel Xeon).", "rev-vdW-DF2 relaxation of a slab in our DFT code (60 atoms): 35 s on 16 vCPUs (Intel Xeon).", "rev-vdW-DF2 single point on a slab in our DFT code, with a search for lower electronic states, 3 runs (60 to 71 atoms): 21 to 259 s each on 16 vCPUs (AMD EPYC, Intel Xeon).", "r²SCAN+rVV10 single point on a slab in our DFT code, with a search for lower electronic states, 2 runs (60 to 71 atoms): 94 to 280 s each on 16 vCPUs (Intel Xeon).", "optB88-vdW single point on a slab in our DFT code, with a search for lower electronic states, 2 runs (60 to 71 atoms): 38 to 52 s each on 16 vCPUs (Intel Xeon).", "RPBE single point on a slab in our DFT code, with a search for lower electronic states, 2 runs (60 to 71 atoms): 21 to 33 s each on 16 vCPUs (AMD EPYC, Intel Xeon).", "searches for saddles and their ends with a learned potential, and not DFT (71 atoms): 25 s on one shared H100.", "rev-vdW-DF2 force constants of an adsorbate by finite differences in our DFT code, 2 runs (71 atoms): 366 to 1,180 s each on 16 vCPUs (AMD EPYC, Intel Xeon)."]}